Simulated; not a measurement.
{"formula": "Sr2Pb2EuCu3O8", "space_group": "P4/mmm", "property": "surface energy and work function", "of": {"face": "(1 0 1)", "termination": "0.5 O (out of CuO2), with half a plane of Cu at 0.43 Å, CuO1.5 (out of CuO2) at 0.82 Å and O at 1.36 Å beneath it as cut"}, "method": {"name": "r²SCAN on a slab", "program": "dft", "known_error": "In our r²SCAN tests on four faces of Fe and Ni, work functions were 0.25 to 1.0 eV too low, and Fe's mean surface energy matched measurement; other magnets' are untested."}, "notes": ["The slab was started in the crystal's magnetic order, and no other was tried at the face.", "Its f electrons can settle in other orbitals than the crystal's, which isn't checked directly. In our tests that moved a metal's surface energy by about 0.1 J/m², and made an oxide's far too high.", "The surface stress is rough: in our test on one face of a metal, it went from 0.8 to 1.9 N/m with the mesh and the thickness.", "The moments are sizes, for each element's outermost atoms, however deep those lie. Each is within a sphere whose radius is about 0.4 of its atom's shortest bond, so a change in that bond at the face changes the value by that alone.", "The cut isn't flat, but goes round some atoms.", "The cut breaks 11.3 Sr–O (2.57 to 2.76 Å), 3.2 Cu–O (1.92 Å) and 3.2 Eu–O (2.44 Å) bonds per nm², besides 6.4 Pb–O (2.70 Å) contacts, for the two new faces together.", "The slab is bare and stoichiometric. A learned potential (PET-OMat) chose its cut and starting positions, from which r²SCAN relaxed it, with its middle held. A reconstruction may have been missed, and no other thickness was tried.", "The values leave out spin–orbit coupling.", "The remaining notes are on the crystal's structure and ground state.", "r²SCAN puts Eu's filled 4f levels too high, which narrows the gap of a compound of divalent Eu or closes it, and its volume can be 5% too small. It also binds trivalent Eu too weakly, by about 0.6 eV for each Eu atom beyond its usual error, in our test against measurement. r²SCAN binds monovalent Cu in oxides too weakly against divalent Cu and the metal, by about 0.1 eV for each Cu atom in our test against measurement. So it makes Cu₂O unstable against CuO and Cu, though the real one is stable.", "Beside the open 4f shell of trivalent Ce, Eu or Yb, the gap in r²SCAN usually opens at the 4f levels, and was 4 to 8 times too narrow in our tests on five oxides.", "r²SCAN can choose the wrong magnetic order, or give one to a crystal that really has none."], "caution": "The crystal's structure or ground state is in some doubt; see the notes after the results.", "values": {"surface_energy_J_per_m2": 0.88, "work_function_eV": 4.16, "tensile_surface_stress_averaged_over_directions_N_per_m": 1.0, "outer_atoms_move_out_from_slab_middle_A": {"O": -0.43}, "moment_within_spheres_of_topmost_atoms_μB": {"Cu": 0.0, "Eu": 6.11}, "their_moment_within_spheres_in_the_crystal_μB": {"Cu": 0.0, "Eu": 6.05}}, "structure": {"cell": {"a": 3.817, "c": 15.843}, "sites": [["Sr", "2g", 0, 0, 0.2215], ["Pb", "2h", 0.5, 0.5, 0.3875], ["Eu", "1a", 0, 0, 0], ["Cu", "1b", 0, 0, 0.5], ["Cu", "2h", 0.5, 0.5, 0.1065], ["O", "2g", 0, 0, 0.3838], ["O", "2h", 0.5, 0.5, 0.2516], ["O", "4i", 0, 0.5, 0.0957]], "relaxed_in": "r²SCAN", "starting_structure": "a calculated one from the Materials Project", "slab": {"atoms": 96, "thickness_A": 11.1, "surface_cell": {"a": 7.63, "b": 16.74, "gamma": 76.8}}}, "ground_state": {"method": "r²SCAN", "program": "dft", "energy_above_hull_meV_per_atom": 7, "magnetic_order": "antiferromagnetic"}, "notes_on_the_results": {"notes": ["Another cut of this face gives 0.92 J/m².", "The remaining notes are on the crystal's structure and ground state.", "Its Eu has a moment of about 6 μB, which marks it as trivalent, or nearly so. The real trivalent ion has no moment in its ground state, since its orbital moment, which is left out here, cancels its spin. r²SCAN also puts its one empty majority-spin 4f level at or just above the Fermi level, which closes any real gap or makes it far too narrow.", "The ground state's band edges weren't searched for again with spin–orbit coupling, so its gap with that may be too wide."]}, "run_times": {"this_property": ["The learned potential PET-OMat, first guess at the structure, which DFT may not use (32 atoms): 13 s on 4 vCPUs (AMD EPYC).", "The learned potential PET-OMat, screening and relaxations of candidate slabs, 5 runs: from 84 s (at most 96 atoms, 1 face) to 8.9 min (at most 96 atoms, 6 faces) on 16 vCPUs (AMD EPYC), summing to 24 min.", "r²SCAN relaxation in a fixed cell, 4 runs (spin-polarised, cell with vacuum): from 4.9 min (64 atoms, 28 k-points, 5 steps) to 13 min (96 atoms, 15 k-points, 6 steps) on 16 vCPUs (AMD EPYC), summing to 37 min.", "r²SCAN single point, 7 runs (spin-polarised): from 7.0 min (64 atoms, 66 k-points, cell with vacuum) to 18 min (96 atoms, 32 k-points, cell with vacuum) on 16 vCPUs (AMD EPYC), summing to 79 min.", "r²SCAN single point with band energies (64 atoms, 66 k-points, bands at 18 k-points, spin-polarised, cell with vacuum): 8.5 min on 16 vCPUs (AMD EPYC).", "Together these used 40 vCPU-hours.", "These runs were for 4 cuts of its faces together."]}}